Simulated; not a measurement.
{"formula": "FeCo4", "space_group": "R-3m", "property": "plasma frequency and Fermi velocity", "method": {"name": "r²SCAN", "program": "The DFT code and BoltzTraP2 26.3.1", "known_error": "In our tests on 28 metals, its plasma frequencies missed the measured ones by 13% in the median and were mostly too high, most of all in the magnets Fe and FeSn, at 1.7 and 2.6 times the measured."}, "notes": ["BoltzTraP2 interpolated the bands from 489 irreducible k-points. The sums over the Fermi surface are at 300 K, without spin–orbit coupling. The plasma frequency is Drude's, unscreened. All electrons are taken to have one mean free path λ, which isn't calculated. Correlations that make electrons heavier are left out.", "These are the figures of the magnetic order that is given, and can change much with that order.", "The remaining notes are on the crystal's structure and ground state.", "r²SCAN puts the magnetic metals Cr, Fe and Co too low in energy beside many of their compounds, so one that has been made can seem unstable, most of all where that element is among its competing phases.", "r²SCAN can give a metal moments that are too large, or that the real one lacks, and can choose the wrong order."], "structure": {"cell": {"a": 3.981, "c": 12.191}, "sites": [["Fe", "3a", 0, 0, 0], ["Co", "6c", 0, 0, 0.1979], ["Co", "6c", 0, 0, 0.4003]], "relaxed_in": "r²SCAN", "starting_structure": "a calculated one from the Alexandria database"}, "values": {"plasma_frequency_eV": 7.32, "rms_fermi_velocity_1e5_m_per_s": 5.67, "resistivity_times_mean_free_path_1e-16_ohm_m2": 7.39, "lowest_plasma_frequency_eV": 7.25, "highest_plasma_frequency_eV": 7.44, "resistivity_times_mean_free_path_along_best_axis_1e-16_ohm_m2": 6.93, "resistivity_times_mean_free_path_along_worst_axis_1e-16_ohm_m2": 7.64, "spin_polarisation_of_current_percent": 68}, "ground_state": {"method": "r²SCAN", "program": "dft", "energy_above_hull_meV_per_atom": 9, "magnetic_order": "ferromagnetic"}, "notes_on_the_results": {"notes": ["The plasma frequency is 7.25 eV in the ab plane and 7.44 along c, with a root mean square of 7.32.", "The resistivity times λ is 7.64 × 10⁻¹⁶ Ω m² in the ab plane and 6.93 along c, with a harmonic mean of 7.39.", "The mean plasma frequency is 6.70 eV for the majority spin and 2.94 eV for the minority spin, which add in squares. In these sums the two spins have 0.13 and 0.58 states per eV and atom, with root-mean-square velocities of 12.3 and 2.52 × 10⁵ m/s. With one relaxation time, the current's spin polarisation is 68%, in favour of the majority spin."]}, "run_times": {"this_property": ["r²SCAN single point with band energies (5 atoms, 1,600 k-points, bands at 165 k-points, spin-polarised): 21 s on 4 vCPUs (AMD EPYC).", "r²SCAN single point with band energies, 2 runs (5 atoms, 1,600 k-points, spin-polarised): 13 s (bands at 320 k-points) and 14 s (bands at 489 k-points) on 16 vCPUs (AMD EPYC).", "BoltzTraP2, band interpolation and Boltzmann transport, 2 runs (5 atoms, 10 bands): 17 s (165 irreducible k-points) and 19 s (489 irreducible k-points) on 4 vCPUs (AMD EPYC).", "Together these used 11 vCPU-minutes."]}}